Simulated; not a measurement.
{"formula": "PbHo2S4", "space_group": "Pnma", "property": "lattice thermal conductivity", "of": {"temperature_K": 600}, "method": {"name": "the phonons' Boltzmann equation with three-phonon, four-phonon and isotope scattering, and wave-like tunnelling between branches, on forces from r²SCAN", "program": "Our DFT code, phono3py 4.13 and FourPhonon 1.3, with our own scripts for the force constants", "known_error": "In our tests near 300 K, some in PBEsol, crystals that were too anharmonic for this method or had imaginary modes came out at 0.3 to 4 times the measured value."}, "notes": ["The crystal is taken as perfectly ordered, and any mixing of its elements on one kind of site, as in a solid solution, would usually lower the conductivity, and greatly if their masses differ widely.", "Wavevectors q are in the reciprocal axes of the conventional cell.", "The vibrations are calculated without spin–orbit coupling, which can shift them with such heavy atoms.", "Our tests of these vibrations against measurement had no crystal with a partly filled 4f shell in the core.", "The remaining notes are on the crystal's structure and ground state.", "Ho is calculated as trivalent, with its 4f electrons held in the core, so their moment and levels are left out. Its PAW file is pslibrary's, regenerated with an added f projector that was set by agreement with VASP.", "The gap in r²SCAN is usually too narrow, but the 4f levels that are left out, above all Pr's and Tb's, can really lie inside a wide gap, and make the real one narrower still.", "With spin–orbit coupling a gap in r²SCAN is usually too narrow, so it needn't be nearer the real one than the gap without.", "The ground state's values with spin–orbit coupling are our DFT code's without it, plus the changes that VASP finds in r²SCAN, since our DFT code can't add it with our PAW files that hold 4f electrons in the core."], "caution": "Some of these results are doubtful; see the notes after them.", "structure": {"cell": {"a": 12.013, "b": 3.957, "c": 14.354}, "sites": [["Pb", "4c", 0.2238, 0.25, 0.1627], ["Ho", "4c", 0.0615, 0.25, 0.3911], ["Ho", "4c", 0.0833, 0.25, 0.8991], ["S", "4c", 0.0873, 0.25, 0.5772], ["S", "4c", 0.2937, 0.25, 0.8292], ["S", "4c", 0.3727, 0.25, 0.5268], ["S", "4c", 0.4842, 0.25, 0.2879]], "relaxed_in": "r²SCAN", "starting_structure": "a calculated one from the Materials Project"}, "values": {"conductivity_W_per_m_K": null}, "ground_state": {"method": "r²SCAN", "program": "our DFT code", "energy_above_hull_meV_per_atom": 0, "magnetic_order_without_4f_moments": "none"}, "notes_on_the_results": {"notes": ["The conductivity isn't settled, since at 600 K the calculated widths of its phonons are on average 18.1% of their frequencies, counting none as over 100%, and we trust this perturbation theory only up to 8%. Without four-phonon scattering, whose calculated rates are unsure once they are so high, the mean width would be 9.4%. The fitted force constants give no imaginary phonon.", "The solution itself came to 0.42 W/(m K), as a mean over directions. That and the figures below may be far off, and count as no values. In our tests, crystals that were too anharmonic mostly came out at 0.4 to 0.9 times their measured conductivities, but CuI at 4 times. The force constants were fitted to the forces in 50 randomly displaced supercells, with Born charges found by perturbation theory in our DFT code with r²SCAN.", "By direction, the solution came to 0.34 W/(m K) along a, 0.60 along b and 0.31 along c.", "The heat capacity is 1.67 MJ/(m³ K). In displacements as large as classical thermal motion's, the cubic forces are 27% of the harmonic ones. The strongest bonds set that figure, which says little of a loosely held atom. Over all the modes, most of which carry little heat, the phonons' widths are on average 18.1% of their frequencies, and would be 9.4% without four-phonon scattering. Four-phonon collisions make 33% of the scattering of those that carry the heat.", "Half of the heat is carried by phonons below 70 cm⁻¹, and nine tenths below 222, in a spectrum that reaches 339. Half is carried by free paths of over 0.90 nm, in modes that hold 4.1% of the heat capacity. Half is carried by phonons that are faster than 1.4 km/s, and half by those that live longer than 0.68 ps. These medians follow whichever modes still carry the heat, so more scattering can raise them.", "By frequency, in steps of 50 cm⁻¹ from zero, the shares of the heat are 38, 34, 14, 2, 6 and 3%, with 3% above 300. By branch, counted from the lowest at each wavevector, the first 6 carry 4, 8, 1, 2, 5 and 5%, and the other 78 together 75%.", "These are the 8 modes with the largest shares of the heat on this mesh of 195 wavevectors, each with its number of equivalent wavevectors, its frequency, speed and lifetime, and their joint share: branch 7 at q = (1/5, 0, 0), ×2, 20 cm⁻¹, 3.3 km/s, 8.0 ps, 4.8%; branch 6 at q = (0, 1/13, 0), ×2, 28 cm⁻¹, 3.8 km/s, 3.4 ps, 3.4%; branch 2 at q = (1/5, 1/13, 0), ×4, 18 cm⁻¹, 2.0 km/s, 5.4 ps, 2.5%; branch 2 at q = (1/5, 0, 0), ×2, 9 cm⁻¹, 1.6 km/s, 15 ps, 2.3%; branch 2 at q = (0, 1/13, 0), ×2, 16 cm⁻¹, 2.3 km/s, 5.5 ps, 2.0%; branch 5 at q = (1/5, 0, 1/3), ×4, 20 cm⁻¹, 1.9 km/s, 3.0 ps, 1.6%; branch 1 at q = (0, 1/13, 0), ×2, 11 cm⁻¹, 1.7 km/s, 7.4 ps, 1.4%; branch 5 at q = (2/5, 0, 0), ×2, 18 cm⁻¹, 1.4 km/s, 9.3 ps, 0.9%. The modes nearest Γ also stand for the longer waves that the mesh misses, so their shares, and those of the lowest frequencies, depend on the mesh. The four-phonon rates are sampled at random, so the lifetime and share of a mode that is scattered mostly that way can be far off.", "It would be 32% higher without four-phonon scattering, the same with one isotope of each element, and the same by relaxation times, which treat every collision as resisting the flow. Tunnelling between modes gives 62% of it, or 0.26 W/(m K), which is left out of the shares of the heat above. Our own correction for the longest sound waves, which phono3py's mesh samples poorly, gives 3% of the conductivity. In grains of 100 nm, whose walls scatter every phonon, it is 0.41 W/(m K), or 98% as much. That includes 0.26 W/(m K) of tunnelling, which was calculated again with the walls' scattering added to the modes' widths. Of the heat in those grains, tunnelling aside, half is carried below 73 cm⁻¹ and nine tenths below 225, and the lowest three branches carry 12%. With tunnelling, the conductivity within such a grain is 0.33 W/(m K) along a, 0.59 along b and 0.31 along c. Tunnelling isn't calculated again for the mean values without four-phonon scattering and with one isotope of each element, but is held at 0.26 W/(m K).", "By the fitted force constants, the lowest optical mode at Γ is 15 cm⁻¹, moving the atoms mostly along b, with 100% of its kinetic energy on Pb; and the lowest mode of the waves that double the cell, at q = (0, 0, 1/2), is 14 cm⁻¹, moving the atoms mostly along b, with 96% of its kinetic energy on Pb. Under 40 cm⁻¹ the fit can be off by tens of cm⁻¹, and can hide a weak instability. A mode can be low because its atoms are heavy, so these shares needn't show which atom is held most loosely.", "At 600 K its phonons are strongly damped. Heat then also shifts their frequencies, which is left out, and can change the value by a third or more. The 4f levels of Ho, which scatter phonons and hold heat in a real crystal, are left out.", "A separate calculation of its harmonic spectrum, by frozen waves, found no imaginary mode at its own wavevectors.", "The remaining notes are on the crystal's structure and ground state.", "The ground state's band edges weren't searched for again with spin–orbit coupling, so its gap with that may be too wide."]}, "run_times": {"this_property": ["Drawing of randomly displaced supercells: 2 s on 4 vCPUs (AMD EPYC).", "Our DFT code, r²SCAN single point, 54 runs: from 19 s (112 atoms, 2 k-points) to 3.0 min (140 atoms, 2×2×2 k-mesh) on 16 vCPUs, summing to 39 min.", "Our DFT code, r²SCAN DFPT permittivity and Born charges with their ground state (28 atoms, 24 k-points, 160-point k-mesh for the field's response in a reduced basis): 11 min on 16 vCPUs (AMD EPYC).", "phono3py and FourPhonon, phonon Boltzmann transport with three-phonon scattering and randomly sampled four-phonon processes, after a fit of force constants to given forces (28 atoms, 195 three-phonon q-points): 6.1 min on 16 vCPUs (AMD EPYC).", "Together these used 15 vCPU-hours."]}}